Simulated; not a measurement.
{"formula": "Ni6Si2B", "space_group": "P-62m", "property": "Raman spectrum", "method": {"name": "harmonic modes at Γ, from force constants by perturbation theory in r²SCAN", "program": "The DFT code, with our own scripts for the modes and their symmetries", "known_error": "In our tests on 8 metals, half of 23 measured Raman lines were met within 2.1%, but three were 13 to 15% off."}, "notes": ["Only a few kinds of bond are examined in naming a mode's motion, so it may also stretch others.", "The lines' areas aren't calculated.", "The k-points can move a metal's low modes far: in our tests a denser mesh raised one by half in one metal, and made a large imaginary one real in another."], "caution": "Some of these results are doubtful; see the notes after them.", "values": {"lines_allowed_by_symmetry": 10, "strongest_line_cm-1": null, "strongest_line_percent_of_area": null, "strongest_line_efficiency_1e-9_per_cm_per_sr": null, "total_efficiency_1e-9_per_cm_per_sr": null, "lines": [{"frequency_cm-1": 162, "symmetry": "E′", "kinetic_energy_and_motion": "Ni 90%"}, {"frequency_cm-1": 183, "symmetry": "E″", "kinetic_energy_and_motion": "Ni 100%"}, {"frequency_cm-1": 185, "symmetry": "A1′", "kinetic_energy_and_motion": "Ni 100%"}, {"frequency_cm-1": 192, "symmetry": "E′", "kinetic_energy_and_motion": "Ni 92%"}, {"frequency_cm-1": 208, "symmetry": "E″", "kinetic_energy_and_motion": "Ni 100%"}, {"frequency_cm-1": 286, "symmetry": "E′", "kinetic_energy_and_motion": "Ni 98%"}, {"frequency_cm-1": 288, "symmetry": "A1′", "kinetic_energy_and_motion": "Ni 100%"}, {"frequency_cm-1": 386, "symmetry": "E′", "kinetic_energy_and_motion": "Si 79%, Ni 21%"}, {"frequency_cm-1": 403, "symmetry": "E′", "kinetic_energy_and_motion": "Si 91%"}, {"frequency_cm-1": 458, "symmetry": "E′", "kinetic_energy_and_motion": "B 92%; stretches Ni–B"}], "optical_modes_by_where_symmetry_allows_them": {"Raman": "2A1′ + 2E″", "infrared": "3A2″", "Raman and infrared": "6E′", "neither Raman nor infrared": "A1″ + 2A2′"}}, "structure": {"cell": {"a": 6.071, "c": 2.819}, "sites": [["Ni", "3f", 0.245, 0, 0], ["Ni", "3g", 0.6106, 0, 0.5], ["Si", "2c", "1/3", "2/3", 0], ["B", "1b", 0, 0, 0.5]], "relaxed_in": "r²SCAN", "starting_structure": "a measured one from the Crystallography Open Database"}, "ground_state": {"method": "r²SCAN", "program": "dft", "energy_above_hull_meV_per_atom": 0, "magnetic_order": "none"}, "notes_on_the_results": {"notes": ["In r²SCAN the crystal has no gap, so any laser would be in resonance.", "Its harmonic spectrum, by frozen waves, has a mode of 14i cm⁻¹ at L, so the crystal may distort at 0 K, and all of this is for the undistorted structure."]}, "run_times": {"this_property": ["r²SCAN DFPT Γ-point phonons with their ground state (9 atoms, 1,152 k-points): 26 min on 16 vCPUs (Intel Xeon)."]}}